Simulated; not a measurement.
{"formula": "GdCd4O(BO3)3", "space_group": "Cm", "property": "relaxed structure and ground state", "method": {"name": "B3LYP", "program": "dft", "in_general": "The crystal is relaxed with density functional theory in a plane-wave PAW code, using B3LYP, a hybrid functional that was fitted to molecules, with a fifth of exact exchange, with spin. DFT starts from a learned potential's guess (PET-MAD or PET-OMat) where that lies near the starting structure, and from the starting structure too where the guess goes far. A few collinear magnetic orders are tried wherever a moment survives, and the relaxation keeps the starting symmetry unless such an order lowers it. All this is at 0 K, for perfectly ordered crystals, without zero-point energy, spin–orbit coupling, a Hubbard U or long-range dispersion forces. Here r²SCAN relaxes each crystal first and searches its magnetic orders. B3LYP then relaxes it again on a coarser k-mesh, and its energy is corrected to the usual mesh by the change that r²SCAN shows between the two. In HSE06, where we tested it, that leaves an error of about 2 meV per atom in an insulator, and up to 20 in a metal. Where both functionals give a crystal no moments and a gap of over 0.15 eV, and r²SCAN shows that the coarser mesh displaces its structure, that is corrected in the same way."}, "values": {"volume_Å3_per_atom": 12.46, "density_g_per_cm3": 5.92, "formation_energy_eV_per_atom": -2.217, "band_gap_eV": 3.89, "least_direct_gap_eV": 3.94, "magnetic_order": "antiferromagnetic", "net_spin_moment_μB_per_formula_unit": 0.0, "largest_atomic_spin_moment_μB": 6.85}, "structure": {"cell": {"a": 8.032, "b": 15.982, "c": 3.555, "beta": 100.53}, "sites": [["Gd", "2a", 0.0055, 0, 0.0052], ["Cd", "4b", 0.1469, 0.3872, 0.3299], ["Cd", "4b", 0.2721, 0.1819, 0.6517], ["B", "2a", 0.3781, 0, 0.7057], ["B", "4b", 0.456, 0.3022, 0.0869], ["O", "2a", 0.2044, 0, 0.6015], ["O", "2a", 0.8262, 0, 0.4259], ["O", "4b", 0.0938, 0.1447, 0.0923], ["O", "4b", 0.2993, 0.3251, 0.8874], ["O", "4b", 0.4635, 0.075, 0.7576], ["O", "4b", 0.4728, 0.2284, 0.2853]], "relaxed_in": "B3LYP", "starting_structure": "a measured one from the Crystallography Open Database", "before_relaxation": {"space_group": "Cm", "cell": {"a": 7.992, "b": 15.777, "c": 3.494, "beta": 100.22}, "sites": [["Gd", "2a", 0, 0, 0], ["Cd", "4b", 0.1487, 0.3878, 0.3389], ["Cd", "4b", 0.2664, 0.1782, 0.6449], ["B", "2a", 0.3818, 0, 0.7086], ["B", "4b", 0.4558, 0.3014, 0.0906], ["O", "2a", 0.2108, 0, 0.5966], ["O", "2a", 0.8248, 0, 0.4146], ["O", "4b", 0.094, 0.1472, 0.0786], ["O", "4b", 0.2939, 0.3209, 0.8846], ["O", "4b", 0.4627, 0.0771, 0.7616], ["O", "4b", 0.4752, 0.2303, 0.2996]]}}, "measured": ["Measured at an unlisted temperature: a = 7.992 Å, b = 15.777 Å, c = 3.494 Å and β = 100.22° (Zou et al., Journal of Materials Chemistry, 2012; COD 7208618). The relaxed volume is 3.5% larger. In the measured cell, the relaxed fractional coordinates put every atom within 0.08 Å of its measured place."], "notes_on_the_results": {"notes": ["Relaxed GdCd₄O(BO₃)₃: space group Cm, 18 atoms in the primitive cell, 12.46 Å³ per atom, 5.92 g/cm³", "Neighbours: Gd has 6 O at 2.26 to 2.42 Å [GdO₆ octahedron, angles 76 to 104°; 2 more O at 3.24 Å]. Cd1 has 6 O at 2.29 to 2.38 Å [CdO₆ octahedron, angles 79 to 102°]. Cd2 has 8 O at 2.28 to 2.96 Å. B1 and B2 have 3 O at 1.37 to 1.39 Å. O1 has 1 B at 1.38 Å and 2 Gd at 2.33 and 2.41 Å. O2 has 2 Gd at 2.26 and 2.29 Å and 2 Cd at 2.29 Å. O3 has 1 B at 1.39 Å, 2 Cd at 2.31 and 2.38 Å and 1 Gd at 2.42 Å. O4 and O5 have 1 B at 1.38 Å and 3 Cd at 2.28 to 2.43 Å. O6 has 1 B at 1.37 Å and 4 Cd at 2.31 to 2.90 Å. The shortest Cd–B distance is 2.73 Å, Gd–Gd 3.56 Å, Cd–Cd 3.56 Å and Gd–Cd 3.75 Å.", "Formation energy: −2.217 eV per atom, from ferromagnetic hcp Gd (space group P6_3/mmc), hcp Cd (space group P6_3/mmc), α-rhombohedral B (space group R-3m) and O₂ molecules.", "Magnetism: antiferromagnetic, with no net moment. Spins are opposed in all of the Gd–Gd pairs at 3.56 Å. The spins form alternating (001) layers, 3.5 Å apart. The moments within atomic spheres, whose radii are about 0.4 of each atom's shortest bond and so grow with it, are Gd ±6.85 μB. r²SCAN searched the magnetic orders from six collinear starts, and its best with opposed spins was then relaxed in B3LYP, as were parallel spins. In B3LYP it lies 1.5 meV per Gd below them. In r²SCAN itself, the best order with opposed spins lies 2.2 meV per Gd below parallel spins.", "r²SCAN had relaxed the crystal to 12.03 Å³ per atom.", "Band gap (B3LYP): 3.89 eV, indirect. The least direct gap is 3.94 eV. That is in the zone of the magnetic cell, which is twice as large as the crystal's primitive cell and folds its bands. On this structure r²SCAN's gap is 2.48 eV, and its least direct gap is 2.55 eV."]}, "run_times": {"this_calculation": ["r²SCAN single point, 6 runs (spin-polarised): from 12 s (18 atoms, 24 k-points) to 35 s (18 atoms, 48 k-points, light settings) on 4 vCPUs (AMD EPYC), summing to 1.9 min.", "r²SCAN single point, 9 runs (spin-polarised): from 9 s (36 atoms, 16 k-points, light settings) to 35 s (36 atoms, 96 k-points) on 16 vCPUs, summing to 3.2 min.", "r²SCAN relaxation (18 atoms, 48 k-points, spin-polarised, 6 steps): 37 s on 16 vCPUs (AMD EPYC).", "B3LYP single point, 2 runs (spin-polarised): 36 s (18 atoms, 24 k-points) and 79 s (36 atoms, 12 k-points) on 16 vCPUs (AMD EPYC).", "PBEsol+U single point, 2 runs (spin-polarised): 7 s (18 atoms, 10 k-points) and 11 s (36 atoms, 6 k-points) on 4 vCPUs (AMD EPYC).", "B3LYP single point, 2 runs (spin-polarised): 1.7 min (18 atoms, 24 k-points) and 5.9 min (36 atoms, 12 k-points) on 16 vCPUs.", "B3LYP relaxation, 2 runs (spin-polarised): 2.2 min (18 atoms, 24 k-points, 7 steps) and 3.1 min (36 atoms, 12 k-points, 8 steps) on 16 vCPUs.", "r²SCAN single point with band energies, 2 runs (36 atoms, 96 k-points, spin-polarised): 34 s (bands at 10 k-points) and 1.7 min (bands at 67 k-points) on 16 vCPUs.", "B3LYP single point with band energies (36 atoms, 3×3×3 k-mesh, bands at 1 k-point, spin-polarised): 2.2 min on 32 vCPUs (Intel Xeon).", "Together these used 6.9 vCPU-hours."]}}